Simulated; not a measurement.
{"formula": "YAg3Te3", "space_group": "R-3", "property": "surface energy and band edges", "of": {"face": "(2 -1 -1 6)", "termination": "Ag2Te2, with AgTe at 0.17 Å beneath it as cut"}, "method": {"name": "r²SCAN+rVV10 on a slab, with HSE06 for the band edges that are marked so", "program": "dft", "known_error": "In our tests on ten faces, ionisation energies were on average 0.4 eV off in HSE06 and 0.8 in r²SCAN, and up to 1.1 and 1.7 too low (MgO), and seven faces' affinities 0.3 and 0.4 eV off on average, and up to 0.9 and 1.2; the surface energy is untested."}, "notes": ["The band edges are the crystal's own, and leave out the face's states in the gap.", "The slab is bare and stoichiometric. A learned potential (PET-OMat) chose its cut and starting positions, from which r²SCAN+rVV10 relaxed it, with its middle held. A reconstruction may have been missed.", "The remaining notes are on the crystal's structure and ground state.", "r²SCAN+rVV10 puts Cu's and Ag's filled d levels too high, so such a compound's gap is typically 0.6 to 1.1 eV too narrow, and can close.", "With spin–orbit coupling a gap in r²SCAN+rVV10 is usually too narrow, so it needn't be nearer the real one than the gap without."], "caution": "Some of these results are doubtful; see the notes after them.", "values": {"surface_energy_J_per_m2": 0.45, "ionisation_energy_eV": 5.1, "electron_affinity_eV": 3.72, "ionisation_energy_hse06_eV": 5.28, "electron_affinity_hse06_eV": 3.5, "gap_at_face_eV": 1.24, "empty_surface_states_below_conduction_bottom_eV": 0.14, "tensile_surface_stress_averaged_over_directions_N_per_m": -0.1, "outer_atoms_move_out_from_slab_middle_A": {"Te": 0.13, "Ag": -0.75}}, "structure": {"cell": {"a": 7.726, "c": 21.998}, "sites": [["Ag", "18f", 0.0058, 0.3626, 0.3693], ["Y", "6c", 0, 0, 0.1677], ["Te", "18f", 0.0007, 0.3187, 0.5734]], "relaxed_in": "r²SCAN+rVV10", "starting_structure": "a calculated one from the Open Quantum Materials Database", "slab": {"atoms": 84, "thickness_A": 16.0, "surface_cell": {"a": 11.55, "b": 13.38, "gamma": 112.7}}}, "ground_state": {"method": "r²SCAN+rVV10", "program": "dft", "energy_above_hull_meV_per_atom": 11, "magnetic_order": "none"}, "notes_on_the_results": {"notes": ["Relaxing forms new Ag–Te bonds of 2.83 Å in place of severed ones.", "It moves Ag atoms by up to 2.7 Å, so the values are of a face that has rearranged, and may no longer end as it was cut.", "The surface energy isn't converged with thickness: a thinner slab gives 0.51 J/m².", "The cut breaks 8.4 Ag–Te (2.79 to 2.94 Å) and 2.8 Y–Te (3.08 to 3.10 Å) bonds per nm², besides 4.2 Ag–Ag (2.97 to 3.16 Å) contacts, for the two new faces together.", "The values leave out spin–orbit coupling, which takes the crystal's gap from 1.38 to 1.13 eV, and can move both band edges."]}, "run_times": {"this_property": ["The learned potential PET-OMat, first guess at the structure, which DFT may not use (14 atoms): 8 s on 4 vCPUs (Intel Xeon).", "The learned potential PET-OMat, screening and relaxations of candidate slabs, 3 runs (at most 128 atoms): from 1.9 min (1 face) to 11 min (15 faces) on 16 vCPUs (AMD EPYC), summing to 16 min.", "r²SCAN+rVV10 relaxation in a fixed cell, 8 runs (cell with vacuum): from 1.8 min (56 atoms, 4 k-points, 6 steps) to 4.5 min (84 atoms, 4 k-points, 10 steps) on 16 vCPUs (Intel Xeon), summing to 24 min.", "r²SCAN+rVV10 single point, 9 runs (cell with vacuum): from 34 s (56 atoms, 6 k-points) to 2.2 min (112 atoms, 3 k-points) on 16 vCPUs, summing to 11 min.", "r²SCAN+rVV10 single point, 3 runs (14 atoms): from 15 s (48 k-points) to 39 s (33 k-points) on 4 vCPUs (Intel Xeon), summing to 76 s.", "r²SCAN+rVV10 single point (84 atoms, 6 k-points, cell with vacuum): 4 s on one H100 GPU.", "r²SCAN+rVV10 single point with band energies, 4 runs (cell with vacuum): from 2.0 min (84 atoms, 6 k-points, bands at 17 k-points) to 7.5 min (112 atoms, 3 k-points, bands at 11 k-points) on 16 vCPUs, summing to 20 min.", "r²SCAN+rVV10 single point with band energies, 2 runs (14 atoms, bands at 1 k-point): 8 s (25 k-points) and 17 s (50 k-points) on 4 vCPUs (Intel Xeon).", "HSE06 single point with band energies (14 atoms, 50 k-points, bands at 2 k-points): 1.8 min on 16 vCPUs (Intel Xeon).", "HSE06 single point, 2 runs (2 k-points, cell with vacuum): 4.7 min (56 atoms) and 5.8 min (70 atoms) on 16 vCPUs (Intel Xeon).", "Together these used 22 vCPU-hours and 4 s of an H100.", "These runs were for 4 cuts of its faces together."]}}